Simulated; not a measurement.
{"material": "amorphous Al₃₆Mg₂₉Hf₂₅Ti₁₀ oxide", "family": "amorphous high-κ oxides", "design": {"base": "Al", "second": "Mg", "second_percent": 29, "third": "Ti", "third_percent": 10, "fourth": "Hf", "fourth_percent": 25, "nitrogen": 0}, "nominal_atomic_percent": {"Al": 14.23, "Hf": 9.88, "Mg": 11.46, "O": 60.47, "Ti": 3.95}, "method": "The learned potential PET-MAD-S 1.6 cooled 6 melts of about 99 atoms (starting temperature 4000 to 4400 K) at 88 to 97 K/ps, with its pressure corrected to DFT's, to 45% of their starting temperature, and then to 300 K in a few ps. r²SCAN+rVV10 then relaxed each glass's atoms and volume at 0 K. Springs kept the hot anions from pairing. So fast a quench leaves more disorder than a real glass has, and the composition may really crystallise or unmix. VASP then calculated the cells in r²SCAN+rVV10 at one k-point, without spin. A cell counts as relaxed if no force is over 0.15 eV/Å. A learned potential proposes how the ions follow a strain or a field, and directions in which it slides are pinned. That can leave one cell's modulus a fifth too high. The moduli are Voigt's averages, an upper bound. Neighbours are counted within 1.32 times the cation's usual distance to its three nearest anions, and their means are over the cations. The mean bond length averages each kind of bond's median. The formation energy is from the elements' crystals and molecules, whose runs had their own cutoff and k-meshes, with no correction. The electrons' responses are plain r²SCAN's. The spectrum is of independent electrons on a finer mesh, with the empty bands raised by HSE06's shift. Tauc's line is fitted where α is 30,000 to 200,000 per cm, and no gap is given where it ends well below the cells' lowest transitions. The index is at 633 nm, from ε∞ in a finite field, with that spectrum's dispersion.", "check_against_measurements": {"summary": "Against measurements on dense films and bulk glasses of oxides and oxynitrides, this method's mean error, and its root-mean-square error in a change, were: density 1% low and 5% (45 cases); Young's modulus 18% low and 21% (29 cases); index 1% high and 3% (34 cases); dielectric constant κ 3% low and 37% (76 cases); Tauc gap 13% low and 23% (31 cases, and 1 with no value). Over amorphous materials of all sorts, they were 1% high and 2% for 50 bond lengths, and 1% high and 13% for 53 coordination numbers. No formation energy or thermal conductivity was compared.", "properties": {"density": {"bar": "met", "least_change_taken_as_resolved": "12%"}, "Young's modulus": {"bar": "missed, with an error in a change of 21% (23% among films), against a bar of 11% and 64% for predicting no change", "least_change_taken_as_resolved": "26%"}, "refractive index": {"bar": "missed, with an error in a change of 4.1% among films, against a bar of 3.5% and 19% for predicting no change", "least_change_taken_as_resolved": "7%"}, "dielectric constant κ": {"bar": "missed, with an error in a change of 37% (45% among films), against a bar of 15% and 90% for predicting no change", "least_change_taken_as_resolved": "57%"}, "Tauc gap": {"bar": "missed, with an error in a change of 23%, against a bar of 9% and 39% for predicting no change", "least_change_taken_as_resolved": "26%"}, "mean bond length": {"bar": "missed, with an error in a change of 2.7% among films, against a bar of 2% and 22% for predicting no change", "least_change_taken_as_resolved": "4%"}, "mean coordination number": {"bar": "missed, with an error in a change of 13% (15% among films), against a bar of 10% and 69% for predicting no change", "least_change_taken_as_resolved": "17%"}}}, "density_g_per_cm3": {"mean": 5.286, "standard_error": 0.066, "cells": 6}, "youngs_modulus_gpa": {"mean": 144.706, "standard_error": 6.451, "cells": 6}, "refractive_index": {"mean": 1.881, "standard_error": 0.012, "cells": 4}, "static_dielectric_constant": {"mean": 13.556, "standard_error": 0.501, "cells": 4}, "tauc_gap_ev": {"mean": 4.501, "standard_error": 0.123, "cells": 4}, "mean_coordination": {"mean": 5.323, "standard_error": 0.05, "cells": 6}, "mean_bond_length_angstrom": {"mean": 1.984, "standard_error": 0.005, "cells": 6}, "formation_energy_ev_per_atom": {"mean": -3.325, "standard_error": 0.007, "cells": 6}, "reuss_lower_bound_on_youngs_modulus_gpa": 127.666, "neighbours": {"Al": {"O": {"number": 4.631, "median_distance_angstrom": 1.816}}, "Hf": {"O": {"number": 6.288, "median_distance_angstrom": 2.104}}, "Mg": {"O": {"number": 5.294, "median_distance_angstrom": 2.058}}, "O": {"Al": {"number": 1.081, "median_distance_angstrom": 1.816}, "Hf": {"number": 1.031, "median_distance_angstrom": 2.104}, "Mg": {"number": 1.0, "median_distance_angstrom": 2.058}, "Ti": {"number": 0.364, "median_distance_angstrom": 1.939}}, "Ti": {"O": {"number": 5.458, "median_distance_angstrom": 1.939}}}, "spectrum": {"note": "Near and below the gap it includes the defect states that so fast a quench leaves.", "photon_energy_ev": [3.5, 4.0, 4.5, 5.0, 5.5, 6.0, 6.5, 7.0, 7.5], "epsilon_2": [0.0, 0.0, 0.003, 0.101, 0.451, 1.077, 1.291, 1.615, 2.294]}, "notes_on_the_results": {"remarks": ["HSE06's highest filled and lowest empty levels at Γ, which may be a defect's, lie 4.78, 4.76, 4.23, 4.44 eV apart in the cells. It puts the six levels on each side of the gap 1.30 eV further apart, on average, than r²SCAN does.", "Tauc's line is fitted to the cells' mean r²SCAN spectrum of independent electrons, raised by that much, where α is 30,000 to 200,000 cm⁻¹. α first reaches 10,000 cm⁻¹ at 5.00 eV and 100,000 cm⁻¹ at 5.80 eV.", "The cells' own indices are 1.847, 1.898, 1.899, 1.880, and those cells' mean density is 5.271 g/cm³."]}, "run_times": ["melt and quench on the learned potential PET-MAD-S 1.6 (with VASP's single points, to correct its pressure), 6 runs (96 to 101 atoms): 5,553 to 8,705 s each on 4 vCPUs (AMD EPYC).", "r²SCAN+rVV10 relaxation in VASP, 6 runs (96 to 101 atoms): 369 to 805 s each on 16 vCPUs (AMD EPYC).", "r²SCAN response to a field in VASP, 4 runs (96 to 101 atoms): 717 to 1,327 s each on 16 vCPUs (AMD EPYC, Intel Xeon).", "r²SCAN+rVV10 force constants in VASP, 4 runs (96 to 101 atoms): 701 to 838 s each on 16 vCPUs (AMD EPYC).", "r²SCAN+rVV10 elastic constants in VASP, 6 runs (96 to 101 atoms): 942 to 1,488 s each on 16 vCPUs (AMD EPYC).", "HSE06 levels in VASP, 4 runs (96 to 101 atoms): 104 to 256 s each on 16 vCPUs (AMD EPYC, Intel Xeon).", "r²SCAN optical spectrum in VASP, 4 runs (96 to 101 atoms): 516 to 797 s each on 16 vCPUs (AMD EPYC, Intel Xeon)."]}